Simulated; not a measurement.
{"series": "TiI4* + AlCl3* → AlCl3I* + TiI3*, on the clean faces of conductors", "what_changes": "the face", "about": "These values are gathered from the members' own records, and the series may have further members that aren't given here. A pair of members is compared in the methods that have both. The methods disagree on it if two put it in opposite orders, each by more than any stated margin, and it's otherwise too close to tell if one is within that margin. Signs are counted likewise. A percentage is null where the mean size is within the margin. Agreement between methods doesn't show that they're right.", "quantities": [{"quantity": "the reaction's energy, in eV", "methods_and_checks": ["Plane-wave PAW DFT. rev-vdW-DF2 made the structures and vibrations, from starts that learned potentials proposed, and r²SCAN+rVV10, optB88-vdW and RPBE are single points on those structures. optB88-vdW is close kin to rev-vdW-DF2, so their agreement shows little, and RPBE has no dispersion, so it binds large fragments too weakly. A star marks what is adsorbed. Each fragment is alone in its cell on a clean face, where a film that grows is crowded and rough. Energies are electronic, with no zero-point energy unless they say so. Against 9 binding energies of H, O and small molecules on Ru, Rh and Ir, derived from measurements, the mean absolute error was 0.33 eV (29% of the mean size) in rev-vdW-DF2, 0.49 (43%) in r²SCAN+rVV10, 0.33 (29%) in optB88-vdW and 0.29 (25%) in RPBE. In rev-vdW-DF2, all of them were too strong. RPBE's error is mostly that of NH₃ and two alkanes, which it binds too weakly or not at all. In rev-vdW-DF2, 7 differences between them of over 0.2 eV (0.61 on average) were 25% off, and 100% had the right sign. So rev-vdW-DF2 missed our pass mark (0.2 eV and 25%, with differences under 50% off and 85% right in sign). Trends between faces are barely tested. No measured case had a halogen, a precursor or a large ligand, or was on Mo or a compound. In all 26 whole reactions that were checked against tabulated enthalpies (of metal halides, carbonyls and RuO₄), all four methods put the way from the gaseous precursor to the film too far uphill, by a mean 1.6 to 1.9 eV a molecule (47% to 57% of the mean size). Their spread doesn't show this error, and how it's shared among the steps is unknown."], "members": [{"member": "Al₃Ti(110)", "note": "TiI4* has a moment in r²SCAN+rVV10 that differs from rev-vdW-DF2's by over 2 μB, so that energy may include the slab's own magnetism.", "rev-vdW-DF2": 0.76, "r²SCAN+rVV10": 0.87, "optB88-vdW": 0.65, "RPBE": 0.49}, {"member": "γ-TiAl(110)", "note": "TiI4* is taken as it lands from the gas, with no full bond from its Ti to the slab. A form with one may be much lower, and may be the one in which it lands on another face. TiI4* has a moment, but r²SCAN+rVV10 would make the whole slab a magnet. So that method ran without spin, and its energy includes rev-vdW-DF2's change with spin, of -0.06 eV. TiI4* has a moment in RPBE that differs from rev-vdW-DF2's by over 2 μB, so that energy may include the slab's own magnetism. ", "rev-vdW-DF2": -0.82, "r²SCAN+rVV10": -0.91, "optB88-vdW": -0.79, "RPBE": -0.58}], "agreement": {"margin": 0.05, "all methods but RPBE": {"on_each_member's_sign": {"agree": 2, "disagree": 0}, "on_each_pair's_order": {"agree": 1, "disagree": 0}}, "all methods": {"on_each_member's_sign": {"agree": 2, "disagree": 0}, "on_each_pair's_order": {"agree": 1, "disagree": 0}}, "r²SCAN+rVV10 against rev-vdW-DF2": {"on_each_member's_sign": {"agree": 2, "disagree": 0}, "on_each_pair's_order": {"agree": 1, "disagree": 0}, "mean_difference": 0.01, "mean_absolute_difference_as_percent_of_the_mean_size": 12.7, "mean_absolute_difference_in_changes_between_members_as_percent_of_their_mean_size": 12.7}, "optB88-vdW against rev-vdW-DF2": {"on_each_member's_sign": {"agree": 2, "disagree": 0}, "on_each_pair's_order": {"agree": 1, "disagree": 0}, "mean_difference": -0.04, "mean_absolute_difference_as_percent_of_the_mean_size": 8.9, "mean_absolute_difference_in_changes_between_members_as_percent_of_their_mean_size": 8.9}, "RPBE against rev-vdW-DF2": {"on_each_member's_sign": {"agree": 2, "disagree": 0}, "on_each_pair's_order": {"agree": 1, "disagree": 0}, "mean_difference": -0.015, "mean_absolute_difference_as_percent_of_the_mean_size": 32.3, "mean_absolute_difference_in_changes_between_members_as_percent_of_their_mean_size": 32.3}}}, {"quantity": "the barrier, as the rise from the reactants to the highest of them, the top and the products, in eV", "methods_and_checks": ["Plane-wave PAW DFT. rev-vdW-DF2 made the structures and vibrations, from starts that learned potentials proposed, and r²SCAN+rVV10, optB88-vdW and RPBE are single points on those structures. optB88-vdW is close kin to rev-vdW-DF2, so their agreement shows little, and RPBE has no dispersion, so it binds large fragments too weakly. A star marks what is adsorbed. Each fragment is alone in its cell on a clean face, where a film that grows is crowded and rough. Energies are electronic, with no zero-point energy unless they say so. Against 15 barriers of small molecules on Ru, Rh, Ir and NiAl, derived from measurements (three are those of functionals that match molecular beams, one of them RPBE), the mean absolute error was 0.41 eV (46% of the mean size) in rev-vdW-DF2, 0.50 (55%) in r²SCAN+rVV10, 0.35 (39%) in optB88-vdW and 0.16 (18%) in RPBE. On average rev-vdW-DF2 put the 7 from the gas 0.56 eV (77%) too low, the 5 splittings on the surface 0.29 eV (31%) too low and the 3 recombinations 0.28 eV (22%) too high. In rev-vdW-DF2, 29 differences between them of over 0.2 eV (0.87 on average) were 58% off, and 86% had the right sign. So rev-vdW-DF2 missed our pass mark (0.2 eV and 25%, with differences under 50% off and 85% right in sign). RPBE met it. Trends between faces are barely tested. No measured case had a halogen, a precursor or a large ligand, or was on Mo or a silicide. In all 26 whole reactions that were checked against tabulated enthalpies (of metal halides, carbonyls and RuO₄), all four methods put the way from the gaseous precursor to the film too far uphill, by a mean 1.6 to 1.9 eV a molecule (47% to 57% of the mean size). Their spread doesn't show this error, and how it's shared among the steps is unknown."], "members": [{"member": "Al₃Ti(110)", "note": "On the lowest proposed path DFT couldn't converge this step's saddle, so the barrier is only an estimate, which may be too high or too low. TiI4* has a moment in r²SCAN+rVV10 that differs from rev-vdW-DF2's by over 2 μB, so that energy may include the slab's own magnetism. The top has a moment in r²SCAN+rVV10 that differs from rev-vdW-DF2's by over 2 μB, so that energy may include the slab's own magnetism. The top had the program's warning on its electronic state: unconfirmed state.", "rev-vdW-DF2": 1.45, "r²SCAN+rVV10": 1.64, "optB88-vdW": 1.36, "RPBE": 1.61}, {"member": "γ-TiAl(110)", "note": "The reactants are still whole on both sides of this saddle, so it only changes how they're bound. TiI4* is taken as it lands from the gas, with no full bond from its Ti to the slab. A form with one may be much lower, and may be the one in which it lands on another face. TiI4* has a moment, but r²SCAN+rVV10 would make the whole slab a magnet. So that method ran without spin, and its energy includes rev-vdW-DF2's change with spin, of -0.06 eV. TiI4* has a moment in RPBE that differs from rev-vdW-DF2's by over 2 μB, so that energy may include the slab's own magnetism. The top has a moment, but r²SCAN+rVV10 would make the whole slab a magnet. So that method ran without spin, and its energy includes rev-vdW-DF2's change with spin, of -0.08 eV. The top has a moment in RPBE that differs from rev-vdW-DF2's by over 2 μB, so that energy may include the slab's own magnetism.", "rev-vdW-DF2": 0.09, "r²SCAN+rVV10": 0.08, "optB88-vdW": 0.12, "RPBE": 0.37}], "agreement": {"margin": 0.05, "all methods but RPBE": {"on_each_member's_sign": {"agree": 2, "disagree": 0}, "on_each_pair's_order": {"agree": 1, "disagree": 0}}, "all methods": {"on_each_member's_sign": {"agree": 2, "disagree": 0}, "on_each_pair's_order": {"agree": 1, "disagree": 0}}, "r²SCAN+rVV10 against rev-vdW-DF2": {"on_each_member's_sign": {"agree": 2, "disagree": 0}, "on_each_pair's_order": {"agree": 1, "disagree": 0}, "mean_difference": 0.09, "mean_absolute_difference_as_percent_of_the_mean_size": 13.0, "mean_absolute_difference_in_changes_between_members_as_percent_of_their_mean_size": 14.7}, "optB88-vdW against rev-vdW-DF2": {"on_each_member's_sign": {"agree": 2, "disagree": 0}, "on_each_pair's_order": {"agree": 1, "disagree": 0}, "mean_difference": -0.03, "mean_absolute_difference_as_percent_of_the_mean_size": 7.8, "mean_absolute_difference_in_changes_between_members_as_percent_of_their_mean_size": 8.8}, "RPBE against rev-vdW-DF2": {"on_each_member's_sign": {"agree": 2, "disagree": 0}, "on_each_pair's_order": {"agree": 1, "disagree": 0}, "mean_difference": 0.22, "mean_absolute_difference_as_percent_of_the_mean_size": 28.6, "mean_absolute_difference_in_changes_between_members_as_percent_of_their_mean_size": 8.8}}}]}